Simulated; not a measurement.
{"formula": "TiGeO4", "space_group": "Cmmm", "property": "point defect", "of": {"defect": "Sb on Ge's site"}, "method": {"name": "DD-RSH-CAM supercell at one k-point, with the atoms held where r²SCAN left them after a search in PBEsol, and corrected for its size", "program": "Our DFT code for the hybrid's energies, with VASP 6.6.1 for the search and the defect's orbitals, our DFT code for the band gap and the permittivities, and pydefect 0.10.1 for the correction", "known_error": "Seventeen donors' levels were 0.19 eV from measured ones on average, but the six deeper than 0.1 eV were 0.4 off and the worst 1.7. Those checks against measurement, and any on this hybrid's levels in the notes, took its energies from VASP, and weren't repeated with our DFT code's, which are used here."}, "notes": ["Charges from +1 to −1 were calculated, in a supercell of 78 atoms whose images lie 9.5 Å apart. There, at one mean-value k-point, away from Γ, VASP relaxed ten defect structures with PBEsol, and then, with r²SCAN, the best at each charge that the defect held. A relaxation stops, often at its first step in the second functional, once it is predicted to gain under 4 meV more in the first or 8 meV in the second, and that gain is counted. One that runs out of steps may have up to 50 meV left. The size correction (after Kumagai and Oba) uses a static permittivity of 23 to 109 by axis.", "Only the nearest neighbours are listed, so longer bonds may be left out.", "The remaining notes are on the crystal's structure and ground state.", "The gap in r²SCAN is typically 20 to 30% too narrow, by our tests."], "caution": "Some of these results are doubtful; see the notes after them.", "values": {"host_band_gap_eV": 3.89, "stable_charges": [1, 0], "further_charges_may_be_stable": true, "transition_levels": [{"charges": "+1/0", "above_valence_band_eV": 3.7, "below_conduction_band_eV": 0.19}]}, "structure": {"cell": {"a": 6.384, "b": 6.42, "c": 2.894}, "sites": [["Ti", "2a", 0, 0, 0], ["Ge", "2c", 0.5, 0, 0.5], ["O", "4h", 0.2002, 0, 0.5], ["O", "4i", 0, 0.3098, 0]], "relaxed_in": "r²SCAN", "starting_structure": "a calculated one, made by putting other elements into a structure from the Materials Project or the Crystallography Open Database and relaxing it with the learned potential PET-OMat"}, "ground_state": {"method": "r²SCAN", "program": "our DFT code", "energy_above_hull_meV_per_atom": 15, "magnetic_order": "none"}, "notes_on_the_results": {"notes": ["VASP then ran DD-RSH-CAM on two of the defect's structures and on the perfect cell, with the atoms held. Those are the states that were stable in r²SCAN or might become so, and the hybrid hasn't tested any other charge. The valence-band top is the perfect cell's highest level, moved by r²SCAN's step from its k-point to the true top, and the gap of 3.9 eV is DD-RSH-CAM's by our DFT code. DD-RSH-CAM's share of exact exchange falls from 100% at short range to 19% at long range, which is the inverse of the crystal's electronic permittivity, and is half way between at 0.3 Å. Where a band edge is made of d levels whose shell isn't full, DD-RSH-CAM's gap can be far too wide: by 1 to 3 eV in the monoxides from MnO to NiO (Liu et al., 2020, J. Phys.: Condens. Matter 32, 015502). In our tests it is 0.7 eV too wide in TiO₂, whose shell is empty, and in LiCoO₂, whose cobalt has no moment, it is 6.5 eV where HSE06 gives 4.2. Our DFT code then ran each of VASP's DD-RSH-CAM supercells again, with its own PAW files, starting from VASP's spins, and sought no other spin. The hybrid's energies and forces, the potentials for its size corrections and the perfect cell's levels are all our DFT code's. VASP's runs give only the shapes and heights of the defect's orbitals, which decide whether a state counts, and the atoms' shares of the spin.", "As the Fermi level rises through the gap, the defect's charge goes from +1 to 0. (+1/0) lies 3.70 eV above the valence-band top and 0.19 eV below the conduction-band bottom. No negative state was found to be stable in the gap (but no starting structure put a second electron into the first one's distortion).", "Counting from the valence-band top, the study from r²SCAN's energies, in HSE06's gap of 2.9 eV, has (+1/0) at 2.78 eV. That puts (+1/0) 0.11 eV below HSE06's conduction-band bottom. That study's energy at a charge of 0 isn't plain r²SCAN's, whose self-interaction tends to spread a carrier. The trapped electron's energy is taken from its orbital, as calculated in the same structure without that carrier. That study's figures are by VASP.", "At a charge of +1, it has 6 O at 1.97 Å, where Ge had 6 O at 1.90 Å. At a charge of 0, with one unpaired electron and 69% of the atoms' spin on two Ti, it has 6 O at 1.96 Å, where Ge had 6 O at 1.90 Å.", "At a charge of 0, DD-RSH-CAM leaves a force of 0.8 eV/Å, net of any in the perfect cell, on an atom, so that state might gain up to some tenths of an eV by relaxing.", "At a charge of −1 the extra electrons spread widely from each of the search's usual starting structures that settled in PBEsol, whose conduction band lies too low. So four distorted starting structures were relaxed again at a k-point where that band lies 0.31 eV higher. None gave a settled structure with those electrons localised in the gap. A DX centre isn't ruled out."]}, "run_times": {"this_property": ["Our DFT code, r²SCAN DFPT permittivity and Born charges with their ground state (6 atoms, 252 k-points, further k-points of its own for the field's response): 15 s on 4 vCPUs (AMD EPYC 9R45).", "Our DFT code, RPA@r²SCAN dielectric matrix at one q-point with its ground state (6 atoms, 8 k-points, 532 empty bands, 150 eV screening cutoff): 6 s on 4 vCPUs (AMD EPYC).", "Our DFT code, DD-RSH-CAM single point (6 atoms, 200 k-points): 18 s on 16 vCPUs (AMD EPYC).", "Our DFT code, DD-RSH-CAM's screened stand-in single point with band energies (6 atoms, 200 k-points, bands at 1 k-point): 29 s on 16 vCPUs (AMD EPYC).", "Our DFT code, r²SCAN single point (6 atoms, 144 k-points): 5 s on 4 vCPUs (Intel Xeon 6975P-C).", "Our DFT code, HSE06 single point with band energies (6 atoms, 200 k-points, bands at 1 k-point): 20 s on 16 vCPUs (Intel Xeon).", "Our DFT code, r²SCAN single point with band energies (6 atoms, 432 k-points, bands at 4 k-points): 5 s on 4 vCPUs (AMD EPYC 9R45).", "Our DFT code, r²SCAN DFPT Γ-point phonons, permittivity and Born charges with their ground state (6 atoms, 252 k-points, further k-points of its own for the field's response): 43 s on 4 vCPUs (Intel Xeon 6975P-C).", "Our DFT code, r²SCAN DFPT Γ-point phonons with their ground state (6 atoms, 1,000 k-points): 91 s on 4 vCPUs (Intel Xeon Platinum 8488C).", "pydefect, finite-size charge corrections, 15 runs: 2 to 3 s each on 4 vCPUs, summing to 40 s.", "Our DFT code, DD-RSH-CAM single point of a supercell, 3 runs (78 atoms, 1 k-point): from 2.2 min to 5.5 min (spin-polarised) on 4 vCPUs (Intel Xeon), summing to 11 min.", "Its runs, timed or not, include those on the perfect crystal, and the semilocal search for the defect's structures."]}}